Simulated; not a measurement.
{"what": "The passage of one Cd atom through monolayer InSe with no defect.", "series": ["Metals through monolayer InSe with no defect (the metal changes)", "Cd through openings in monolayer InSe (the opening changes)", "Cd through sheets with no defect (the sheet changes)"], "method": "Plane-wave PAW DFT in our DFT code, with a smooth cutoff about 450 eV, Gaussian smearing of 0.01 eV, a dipole correction and a search for lower electronic states at each minimum and top. Structures, and every value that names no other method, are from r²SCAN+rVV10 on Γ alone, at its own lattice constant. The values of HSE06+rVV10, rev-vdW-DF2, RPBE are single points at those structures, and not their own minima or saddles. HSE06's rVV10 has our DFT code's own fitted damping. RPBE has no dispersion. Each value under energies includes the change that r²SCAN+rVV10 gave on a Γ-centred 3×3 k-mesh. The periodic cell is neutral, with one guest, and the sheet free-standing, with no substrate, metal film or field. Energies are static, with no zero-point or thermal terms, and with collinear spin and no spin–orbit coupling.", "search": "The learned potential PET-MAD-S 1.6 proposed the structures: it dropped the atom on up to ten spots of each face (or of one, where they're alike) and put it at 16 random places in the sheet, all within 2.9 Å of the cell's middle, and relaxed 3 ways through, of which 2 had their minima relaxed in DFT. The minima and tops given here were then relaxed in r²SCAN+rVV10, with every atom free and the cell fixed, the tops by a climbing elastic band. The atom was also dropped on any of the usual sites that those lacked in r²SCAN+rVV10 itself. The path is the lowest over all those hops, which may be joined through copies by symmetry. Hops that looked far lower than the highest weren't climbed. No path was tried on which the atom stays behind in place of one of the sheet's, so a lower route may exist. The landings and the path were chosen on the coarser k-mesh. In choosing the deepest minimum, one more within 0.15 eV of the lowest was also compared on the finer one.", "lab_check": "The barriers are unchecked, as we found no measured one for a metal's passage through a known opening. Against related measurements, mostly on supported sheets or bulk crystals, r²SCAN+rVV10 missed two of our marks. Taking a top under the free atom's energy plus 0.3 eV as passable, it gave 4 of 5 reported outcomes (3 of them inferred with DFT's help), but not the only one that was blocked, Au at bilayer silica. For K on graphene it gave a binding 46% (0.46 eV) stronger, and a height just over 7% lower, than those on graphite, against marks of 25% and 7%. It met our marks on 6 bond lengths in graphene's holes (1.2% off on average; 4 are EXAFS fits of N-doped carbon powders) and on adatoms' sites and magnetism (5 of 6 right, but not Co's site).", "known_errors": "The search can miss a lower path or minimum. A second one, with other random starts and twice the effort, moved 5 of 58 random cases' barriers by over 0.1 eV: one down by 0.4 eV (53%), and four up by 8 to 14%. Another learned potential led DFT to a barrier over 0.1 eV lower in 2 of 27 (by 4 to 5%), and to such a deeper minimum in 1 of 28 (by 7% of its binding). Cells about twice as large moved 10 barriers by 0.05 eV on average (1.5% of their mean, but 45% of the smallest), and their binding energies by up to 7%, though the cases that depend most on the k-mesh weren't among them. In 4 cases VASP, on the same structures, differed by up to 0.02 eV in the barrier (at most 8%) and up to 0.13 eV in the binding energy (29% of that one).", "definitions": "A minimum counts if the guest has pulled none of the sheet's atoms from its place, or else only where no other was found. A landing is the lowest such one that an atom dropped from that side relaxed into, which can lie within the sheet, or at which the proposed paths stopped at over 3.2 Å from the middle on that side, if the way from there has the same top. A barrier is the path's top over that landing, so it leaves out the energy to get away again afterwards. The binding energy is the free atom's and the empty sheet's, less that of the deepest minimum that counts, which needn't lie on the path. A height is over the sheet's middle plane, as that lies about the atom. The solid metal is hcp Cd. An atom is out of its place if it has lost over half of its bonds or, except at a landing, if the guest has taken its site. Such exchanges weren't searched for, and can lie much deeper.", "empty_sheet": {"cell": "In32Se32", "unstrained_lattice_constant_A": 4.007, "faces_are_alike": true, "widest_straight_channel_radius_to_the_nuclei_A": 2.31, "cell_moment_muB": {"r²SCAN+rVV10": 0.0, "HSE06+rVV10": 0.0, "rev-vdW-DF2": 0.0, "RPBE": 0.0}, "highest_filled_and_lowest_empty_level_from_the_upper_vacuum_eV": {"r²SCAN+rVV10": [-6.32, -4.19], "HSE06+rVV10": [-6.59, -4.11]}}, "free_atom_moment_muB": {"r²SCAN+rVV10": 0.0, "HSE06+rVV10": 0.0, "rev-vdW-DF2": 0.0, "RPBE": 0.0}, "energies": {"barrier_from_above_eV": {"r²SCAN+rVV10": 1.63, "HSE06+rVV10": 1.66, "rev-vdW-DF2": 1.7, "RPBE": 1.82}, "binding_energy_eV": {"r²SCAN+rVV10": 0.19, "HSE06+rVV10": 0.21, "rev-vdW-DF2": 0.14, "RPBE": -0.18}, "top_over_the_free_atom_eV": {"r²SCAN+rVV10": 1.43, "HSE06+rVV10": 1.45, "rev-vdW-DF2": 1.55, "RPBE": 2.0}, "deepest_minimum_over_the_solid_metal_eV": {"r²SCAN+rVV10": 1.13}, "top_over_the_solid_metal_eV": {"r²SCAN+rVV10": 2.76}}, "agreement": {"barrier_from_above": "The 4 functionals span 0.19 eV (12% of r²SCAN+rVV10's value), and agree on the sign.", "binding_energy": "The 4 functionals span 0.39 eV (205% of r²SCAN+rVV10's value), and differ in sign.", "top_over_the_free_atom": "The 4 functionals span 0.57 eV (40% of r²SCAN+rVV10's value), and agree on the sign."}, "rates": {"about": "log₁₀ of the passages a second of an atom at the upper landing, by Arrhenius's law with an assumed, and not calculated, attempt frequency of 10¹³ per second. It leaves out getting away on the far side, and the atom's leaving by easier ways.", "at_100_C": {"r²SCAN+rVV10": -9.0, "HSE06+rVV10": -9.4, "rev-vdW-DF2": -10.0, "RPBE": -11.6, "spread_in_decades": 2.6}, "at_400_C": {"r²SCAN+rVV10": 0.8, "HSE06+rVV10": 0.6, "rev-vdW-DF2": 0.3, "RPBE": -0.6, "spread_in_decades": 1.4}}, "landing_from_above": {"height_A": 5.27, "nearest_neighbours_A": {"Se": [3.48, 3.48, 3.49]}, "guest_hirshfeld_moment_muB": 0.0, "guest_bader_charge_e": 0.09, "largest_move_of_a_sheet_atom_A": 0.02, "cell_moment_muB": {"r²SCAN+rVV10": 0.0, "HSE06+rVV10": 0.0, "rev-vdW-DF2": 0.0, "RPBE": 0.0}, "highest_filled_and_lowest_empty_level_from_the_upper_vacuum_eV": {"r²SCAN+rVV10": [-5.48, -4.15], "HSE06+rVV10": [-5.6, -4.05]}}, "top_of_the_path": {"height_A": -4.03, "nearest_neighbours_A": {"Se": [2.54, 2.57]}, "guest_hirshfeld_moment_muB": 0.0, "guest_bader_charge_e": 0.64, "sheet_bonds_opened": ["In–Se from 2.64 to 3.28 Å", "In–Se from 2.64 to 4.43 Å"], "largest_move_of_a_sheet_atom_A": 1.01, "cell_moment_muB": {"r²SCAN+rVV10": 0.0, "HSE06+rVV10": 0.0, "rev-vdW-DF2": 0.0, "RPBE": 0.0}, "highest_filled_and_lowest_empty_level_from_the_upper_vacuum_eV": {"r²SCAN+rVV10": [-5.35, -4.45], "HSE06+rVV10": [-5.47, -4.38]}, "energy_of_bending_the_sheet_alone_eV": 2.81}, "path": {"about": "From above to below, in r²SCAN+rVV10, without the finer mesh. Energies count from the landing from above, and the images' include the smearing's entropy.", "steps": [{"minimum_eV": 0.0, "height_A": 5.27, "nearest_neighbours_A": {"Se": [3.48, 3.48, 3.49]}}, {"hop": "climbed", "top_eV": 1.49, "images_height_A": [5.27, 4.7, 4.37, 4.03, 3.48, 3.24, 3.05, 2.35, 1.48], "images_eV": [0.0, 0.18, 1.22, 1.49, 1.4, 1.32, 1.29, 1.1, 0.93], "images_cell_moment_muB": [0, 0, 0, 0, 0, 0, 0, 0, 0]}, {"minimum_eV": 0.93, "height_A": 1.48, "nearest_neighbours_A": {"Se": [2.54], "In": [2.79, 2.88]}}, {"hop": "climbed", "top_eV": 1.42, "images_height_A": [1.48, 1.28, 1.07, 0.9, 0.76, 0.64, 0.45, 0.24, 0.01], "images_eV": [0.93, 1.0, 1.15, 1.33, 1.42, 1.39, 1.34, 1.24, 1.22], "images_cell_moment_muB": [0, 0, 0, 0, 0, 0, 0, 0, 0]}, {"minimum_eV": 1.22, "height_A": 0.01, "nearest_neighbours_A": {"In": [2.89, 2.89, 2.89, 2.89, 2.89, 2.89]}}, {"hop": "a copy of another by symmetry", "top_eV": 1.42, "images_height_A": [-0.01, -0.24, -0.45, -0.64, -0.76, -0.9, -1.07, -1.28, -1.48], "images_eV": [1.22, 1.24, 1.34, 1.39, 1.42, 1.33, 1.15, 1.0, 0.93], "images_cell_moment_muB": [0, 0, 0, 0, 0, 0, 0, 0, 0]}, {"minimum_eV": 0.93, "height_A": -1.48, "nearest_neighbours_A": {"Se": [2.54], "In": [2.79, 2.88]}}, {"hop": "climbed", "top_eV": 1.49, "images_height_A": [-1.48, -2.17, -2.93, -3.12, -3.27, -3.52, -4.03, -4.53, -5.27], "images_eV": [0.93, 1.07, 1.21, 1.35, 1.33, 1.41, 1.49, 0.64, 0.0], "images_cell_moment_muB": [0, 0, 0, 0, 0, 0, 0, 0, 0]}, {"minimum_eV": 0.0, "height_A": -5.27, "nearest_neighbours_A": {"Se": [3.48, 3.48, 3.49]}}], "higher_paths_tops_eV": [1.61, 1.73]}, "structures": {"about": "Cartesian positions in Å, from r²SCAN+rVV10, of the guest and of 24 of the sheet's atoms about its way.", "cell": [[16.03, 0.0, 0.0], [-8.015, 13.882, 0.0], [0.0, 0.0, 19.0]], "empty": ["In 0.00 2.31 1.39", "In 0.00 2.31 -1.39", "Se 2.00 1.16 2.67", "Se 2.00 1.16 -2.67", "Se 0.00 4.63 2.67", "Se 0.00 4.63 -2.67", "In 2.00 -1.16 1.39", "In 2.00 -1.16 -1.39", "Se 4.01 -2.31 2.67", "Se 4.01 -2.31 -2.67", "In 4.01 2.31 1.39", "In 4.01 2.31 -1.39", "Se -4.01 -2.31 2.67", "Se -4.01 -2.31 -2.67", "In -4.01 2.31 1.39", "In -4.01 2.31 -1.39", "Se -2.00 1.16 2.67", "Se -2.00 1.16 -2.67", "In 0.00 -4.63 1.39", "In 0.00 -4.63 -1.39", "In -2.00 -1.16 1.39", "In -2.00 -1.16 -1.39", "Se 0.00 -2.31 2.67", "Se 0.00 -2.31 -2.67"], "landing_from_above": ["Cd 0.01 -0.01 5.27", "In 0.00 2.31 1.40", "In 0.00 2.32 -1.39", "Se 2.01 1.16 2.68", "Se 2.00 1.16 -2.66", "Se 0.00 4.63 2.68", "Se 0.00 4.63 -2.66", "In 2.00 -1.16 1.40", "In 2.00 -1.15 -1.39", "Se 4.01 -2.32 2.67", "Se 4.00 -2.31 -2.67", "In 4.01 2.32 1.39", "In 4.01 2.32 -1.40", "Se -4.01 -2.32 2.68", "Se -4.01 -2.31 -2.66", "In -4.01 2.32 1.38", "In -4.01 2.31 -1.40", "Se -2.01 1.16 2.68", "Se -2.00 1.16 -2.66", "In 0.00 -4.64 1.38", "In 0.00 -4.63 -1.40", "In -2.00 -1.16 1.41", "In -2.00 -1.16 -1.38", "Se 0.00 -2.33 2.68", "Se 0.00 -2.31 -2.66"], "top_of_the_path": ["Cd 0.02 -0.41 -4.16", "In 0.13 2.30 1.29", "In 0.02 2.28 -1.53", "Se 2.05 1.24 2.72", "Se 1.78 1.15 -3.20", "Se -0.02 4.59 2.60", "Se -0.04 4.65 -2.67", "In 1.99 -1.05 1.39", "In 2.65 -0.39 -1.24", "Se 3.99 -2.27 2.64", "Se 3.99 -2.19 -2.64", "In 4.19 2.45 1.62", "In 4.14 2.12 -1.15", "Se -3.98 -2.31 2.63", "Se -4.20 -2.37 -2.68", "In -3.98 2.33 1.39", "In -4.07 2.32 -1.39", "Se -1.92 1.14 2.51", "Se -2.07 1.08 -2.69", "In 0.03 -4.57 1.31", "In -0.01 -4.67 -1.49", "In -2.00 -1.19 1.29", "In -2.11 -1.33 -1.49", "Se 0.00 -2.28 2.61", "Se -0.61 -2.70 -3.17"]}, "run_times": ["relaxation with r²SCAN+rVV10 in our DFT code (4 atoms): 9 s on 8 vCPUs (AMD EPYC).", "starting structures, relaxed by the learned potential PET-MAD-S 1.6 (64 atoms): 29 s on 4 vCPUs (AMD EPYC).", "r²SCAN+rVV10 relaxations in our DFT code, with searches for lower electronic states, 15 runs (64 to 65 atoms): 48 to 685 s each on 16 vCPUs (AMD EPYC, Intel Xeon).", "a search for resting places and paths, by the learned potential PET-MAD-S 1.6 (65 atoms): 658 s on 8 vCPUs (AMD EPYC).", "r²SCAN+rVV10 climbing elastic band in our DFT code, with a search for lower electronic states at its top, 6 runs (65 atoms): 745 to 1,537 s each on 16 vCPUs (AMD EPYC, Intel Xeon).", "single points in our DFT code, with searches for lower electronic states, by r²SCAN+rVV10, rev-vdW-DF2, RPBE, 5 runs (1 to 65 atoms): 18 to 772 s each on 16 vCPUs (AMD EPYC, AMD EPYC 9755, Intel Xeon).", "HSE06+rVV10 single point in our DFT code, started from r²SCAN+rVV10's, with searches for lower electronic states, 2 runs (65 atoms): 28 to 34 s each on one H100.", "single points in our DFT code, with searches for lower electronic states, by r²SCAN+rVV10 (64 atoms): 145 s on 16 vCPUs (Intel Xeon).", "HSE06+rVV10 single point in our DFT code, started from r²SCAN+rVV10's, with searches for lower electronic states, 2 runs (1 to 64 atoms): 13 to 27 s each on one H200.", "r²SCAN+rVV10 relaxation of the solid metal in our DFT code (2 atoms): 8 s on 8 vCPUs (AMD EPYC)."]}